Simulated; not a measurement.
{"formula": "LiTaO3", "space_group": "R3m", "property": "effective masses", "method": {"name": "r²SCAN without spin–orbit coupling or phonons, as the bare bands' conductivity masses, averaged over each edge's carriers at 300 K", "program": "The DFT code and BoltzTraP2 26.3.1", "known_error": "In our tests against HSE06 with spin–orbit coupling, r²SCAN's mean masses were 8% off for the electrons of 12 semiconductors and 13% off for the holes of nine, which were mostly too light."}, "notes": ["A carrier's mass is the harmonic mean over directions.", "The distance to the next band is the least at one k-point, among the states within 0.1 eV of the edge.", "Spin–orbit coupling on its heavy atoms can change the masses markedly.", "Coordinates of k are in the reciprocal axes of the conventional cell.", "The remaining notes are on the crystal's structure and ground state.", "In a wide-gap oxide of Ti, V, Nb, Ta, Mo or W, the gap in r²SCAN is typically 0 to 15% below the measured edge of absorption, by our tests.", "With spin–orbit coupling a gap in r²SCAN is usually too narrow, so it needn't be nearer the real one than the gap without."], "structure": {"cell": {"a": 5.509, "c": 7.002}, "sites": [["Li", "3a", 0, 0, 0], ["Ta", "3a", 0, 0, 0.3948], ["O", "9b", 0.1602, 0.8398, 0.1917]], "relaxed_in": "r²SCAN", "starting_structure": "a calculated one from the Alexandria database"}, "values": {"electron_mass_mₑ": 1.0, "electron_masses_by_direction_mₑ": {"in the ab plane": 1.1, "along c": 0.93}, "electron_density_of_states_mass_mₑ": 2.9, "effective_density_of_conduction_states_at_300_K_per_cm3": 1.2e+20, "conduction_bottom_at": "near k = (0.07, 0, 0.07)", "distance_to_the_next_conduction_band_eV": 0.0, "hole_mass_mₑ": 1.9, "hole_masses_by_direction_mₑ": {"in the ab plane": 1.6, "along c": 3.0}, "hole_density_of_states_mass_mₑ": 1.8, "effective_density_of_valence_states_at_300_K_per_cm3": 6.3e+19, "valence_top_at": "zone-boundary point k = (0, 0, 1.5)", "distance_to_the_next_valence_band_eV": 0.19}, "ground_state": {"method": "r²SCAN", "program": "dft", "energy_above_hull_meV_per_atom": 105, "magnetic_order": "none"}, "notes_on_the_results": {"notes": ["The remaining notes are on the crystal's structure and ground state.", "The crystal lies 105 meV per atom above another structure of this formula, a measured one (COD 2101846) in space group R3c."]}, "run_times": {"this_property": ["r²SCAN single point with band energies, 6 runs (5 atoms, 128 k-points): from 5 s (bands at 1 k-point) to 11 s (bands at 320 k-points) on 4 vCPUs, summing to 52 s.", "BoltzTraP2, band interpolation and Boltzmann transport (5 atoms, 5 bands, 594 irreducible k-points): 11 s on 4 vCPUs (AMD EPYC).", "Together these used 4.2 vCPU-minutes."]}}